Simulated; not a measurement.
{"formula": "PbMgTeO6", "space_group": "P-31c", "property": "electric field gradients and quadrupole couplings", "method": {"name": "r²SCAN", "program": "dft", "known_error": "In our tests on 74 crystals, 83 quadrupole couplings of various elements lay typically 10% from the measured ones, and within 25% four times in five, though small ones can be far off."}, "notes": ["The gradients are for atoms at rest. Vzz is the tensor's principal value of largest size. A coupling is the size of eQVzz/h, for the isotope's tabulated quadrupole moment Q (Stone, IAEA, INDC(NDS)-0833, 2021).", "Spin–orbit coupling is left out, which can move the gradients at and beside Pb and Te. In our tests it moved some heavy elements' by next to nothing, and Bi's in Bi₂Se₃ by over half.", "We haven't compared a gradient at Pb with measurement, so the known error doesn't cover it."], "structure": {"cell": {"a": 5.185, "c": 9.111}, "sites": [["Pb", "2b", 0, 0, 0], ["Mg", "2c", "1/3", "2/3", 0.25], ["Te", "2d", "2/3", "1/3", 0.25], ["O", "12i", 0.0178, 0.3624, 0.6335]], "relaxed_in": "r²SCAN", "starting_structure": "a calculated one from the Alexandria database"}, "values": {"sites": {"Pb": {"Vzz_1e21_V_per_m2": -0.69, "asymmetry": 0.0}, "Mg": {"Vzz_1e21_V_per_m2": 0.66, "asymmetry": 0.0, "Vzz_axis": "along c", "isotope": "25Mg", "quadrupole_coupling_size_MHz": 3.2, "highest_NQR_line_MHz": 0.959}, "Te": {"Vzz_1e21_V_per_m2": 1.71, "asymmetry": 0.0}, "O": {"Vzz_1e21_V_per_m2": 13.2, "asymmetry": 0.75, "isotope": "17O", "quadrupole_coupling_size_MHz": 8.16, "highest_NQR_line_MHz": 2.25}}}, "ground_state": {"method": "r²SCAN", "program": "dft", "energy_above_hull_meV_per_atom": 13, "magnetic_order": "none"}, "notes_on_the_results": {"notes": ["The remaining notes are on the crystal's structure and ground state.", "At its size, the gap in r²SCAN is typically 20 to 40% too narrow, by our tests, and can be under half the real one."]}, "run_times": {"this_property": ["r²SCAN single point with electric field gradients (18 atoms, 196 k-points): 16 s on 4 vCPUs (Intel Xeon)."]}}